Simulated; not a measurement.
{"formula": "LaCrRuO6", "space_group": "P-1", "property": "effective masses", "method": {"name": "r²SCAN+U without spin–orbit coupling or phonons, as the bare bands' conductivity masses, averaged over each edge's carriers at 300 K", "program": "The DFT code and BoltzTraP2 26.3.1"}, "notes": ["A carrier's mass is the harmonic mean over directions.", "The distance to the next band is the least at one k-point, among the states within 0.1 eV of the edge.", "The moments are held in their order, which a real crystal may have lost at 300 K. Another order, even of nearly the same energy, can halve or double a heavy mass.", "Values are capped at 50 mₑ. A heavier mass is only rough, and the interpolation's noise can make it far too light.", "These masses can depend strongly on the U, and with the same U two codes differed by a quarter in one of our tests. Real carriers in such a crystal may hop as small polarons, which are left out.", "The remaining notes are on the crystal's structure and ground state.", "r²SCAN+U can choose the wrong magnetic order, or give one to a crystal that really has none.", "With a U, an order of the d orbitals can distort a crystal far more than it really does."], "caution": "Some of these results are doubtful; see the notes after them.", "structure": {"cell": {"a": 5.066, "b": 5.084, "c": 10.365, "alpha": 90.19, "beta": 90.73, "gamma": 119.14}, "sites": [["La", "1a", 0, 0, 0], ["La", "1b", 0, 0, 0.5], ["Cr", "2i", 0.3308, 0.6723, 0.2507], ["Ru", "2i", 0.3314, 0.6711, 0.7502], ["O", "2i", 0.0062, 0.3729, 0.3544], ["O", "2i", 0.0085, 0.6226, 0.147], ["O", "2i", 0.3673, 0.3684, 0.65], ["O", "2i", 0.3704, 0.3721, 0.1491], ["O", "2i", 0.3726, 0.0033, 0.8556], ["O", "2i", 0.3779, 0.9903, 0.3533]], "relaxed_in": "r²SCAN+U (U = 1 eV on Cr)", "starting_structure": "a calculated one from the Open Quantum Materials Database"}, "values": {"electron_mass_mₑ": 36, "electron_masses_by_direction_mₑ": {"at 7° from a": 23, "at 14° from the normal to the ab plane": 41, "at 15° from the normal to the ac plane": "over 50"}, "electron_density_of_states_mass_mₑ": 15, "effective_density_of_conduction_states_at_300_K_per_cm3": 1.5e+21, "distance_to_the_next_conduction_band_of_its_spin_eV": 0.0, "hole_mass_mₑ": 8.0, "hole_masses_by_direction_mₑ": {"at 5° from a": 4.7, "at 11° from c": 9.1, "at 11° from the normal to the ac plane": 19}, "hole_density_of_states_mass_mₑ": 7.9, "effective_density_of_valence_states_at_300_K_per_cm3": 5.6e+20, "distance_to_the_next_valence_band_of_its_spin_eV": 0.0}, "ground_state": {"method": "r²SCAN+U", "program": "dft", "energy_above_hull_meV_per_atom": 31, "magnetic_order": "antiferromagnetic", "kind_of_order_is_decided_in_this_method": false}, "notes_on_the_results": {"notes": ["Electrons: 22.8 mₑ at 7° from a, 41.0 at 14° from the normal to the ab plane and 68 at 15° from the normal to the ac plane, with a harmonic mean of 36.1. Their density-of-states mass, with all bands and valleys, is 15.4 mₑ. At the edge's own wavevector, the next band of its spin lies 0.16 eV higher. Among the states within 0.1 eV of the edge, that vertical distance falls to zero.", "The gap of these bands, 0.65 eV, is well under HSE06's, 2.21, but HSE06 can overstate the gaps of such compounds, so either may be the nearer.", "The magnetic cell is twice as large as the crystal's primitive cell. That folds the bands, so the next band can be the same one, brought from another wavevector.", "The remaining notes are on the crystal's structure and ground state.", "The crystal's structure is within 0.1 Å of space group C2/c.", "The crystal's relaxation began in space group P-31c with 18 atoms in the primitive cell, and didn't keep that symmetry.", "The magnetic order is undecided, since the states that were compared may fill their orbitals differently.", "The crystal has moments on Ru, which has no U, and in our tests on such compounds the gap in r²SCAN+U was typically a third of HSE06's.", "The ground state leaves out spin–orbit coupling, which is strong on Ru, and can change or remove the moments, and with them the order and any gap."], "on_the_method": {"known_error": "We have no test on magnets or on bands as narrow as its electrons' and holes', whose masses depend strongly on the functional and the U, and whose real carriers often hop as small polarons."}}, "run_times": {"this_property": ["r²SCAN+U single point with band energies, 6 runs (36 atoms, 96 k-points, spin-polarised): from 45 s (bands at 1 k-point) to 3.4 min (bands at 320 k-points) on 16 vCPUs (AMD EPYC), summing to 12 min.", "BoltzTraP2, band interpolation and Boltzmann transport (36 atoms, 16 bands, 317 irreducible k-points): 11 s on 4 vCPUs (AMD EPYC).", "Together these used 3.3 vCPU-hours."]}}